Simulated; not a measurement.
{"formula": "Ca2InAlO5", "space_group": "Cmc2_1", "property": "large polarons", "method": {"name": "r²SCAN, by Fröhlich's model and Feynman's solution of it, from the band masses, the Born charges and the vibrations at Γ", "program": "dft", "known_error": "In our tests on six simple semiconductors and halides, the electrons' coupling lay within 20% of the value that follows from measurements in five (listed by Devreese, arXiv:cond-mat/0004497) and was half of it in CuCl (whose measured phonon we took from memory), and holes, edges of d or f bands and compounds of Pb, Bi or Po weren't tested."}, "notes": ["Spin–orbit coupling is left out. Where an edge is made of the levels of In, other than s levels, it can change that carrier's mass severalfold, and the other values change with the mass.", "Masses are in electron masses, at the polar phonons' energy from each band edge, and α is the Fröhlich coupling. The model leaves out short-range forces, which can trap a carrier whatever its α.", "Here k is in the reciprocal vectors of the cell that is given.", "The remaining notes are on the crystal's structure and ground state.", "The gap in r²SCAN is typically 20 to 30% too narrow, by our tests."], "values": {"electron_frohlich_coupling": 1.84, "electron_polaron_binding_meV": 128, "electron_polaron_mass_m_e": 0.54, "hole_frohlich_coupling": 5.45, "hole_polaron_binding_meV": 406, "hole_polaron_mass_m_e": null, "mean_longitudinal_polar_phonon_meV": 68}, "structure": {"cell": {"a": 3.238, "b": 12.924, "c": 10.395}, "sites": [["Ca", "4a", 0, 0.094, 0], ["Ca", "4a", 0, 0.1472, 0.372], ["In", "4a", 0, 0.2156, 0.6545], ["Al", "4a", 0, 0.4749, 0.2334], ["O", "4a", 0, 0.0447, 0.6563], ["O", "4a", 0, 0.2748, 0.0123], ["O", "4a", 0, 0.3232, 0.2845], ["O", "4a", 0, 0.3802, 0.6815], ["O", "4a", 0, 0.49, 0.8981]], "relaxed_in": "r²SCAN", "starting_structure": "a calculated one from the Alexandria database"}, "ground_state": {"method": "r²SCAN", "program": "dft", "energy_above_hull_meV_per_atom": 56, "magnetic_order": "none"}, "notes_on_the_results": {"notes": ["ε∞ is 3.61 and ε₀ is 14.2, and 1/ε∞ − 1/ε₀, as a mean over directions, is 0.206. The longitudinal polar modes that screen most lie between 45 and 94 meV.", "Electrons, at Γ: the conductivity mass is 0.38, and α uses ⟨√m⟩² = 0.38. Summed over the polar modes, α is 1.84, and with a mean phonon of 68 meV the length √(ħ/2mω) is 12.1 Å. The polaron is bound by 128 meV, and its mass is 0.54.", "Holes, at a point near k = (0.38, 1, 0): the conductivity mass is 3.0, and α uses ⟨√m⟩² = 3.4. Summed over the polar modes, α is 5.45, and with a mean phonon of 69 meV the length √(ħ/2mω) is 4.0 Å. The polaron is bound by 406 meV, and its mass is 23. With the band's anisotropy, the coupling is taken to add to the polaron's mass as α = 6.18 would in a round band. By direction and band, the masses run from about 1.9 to 6.8 or more, so one mass stands for them only roughly. The polaron's mass counts as no value, since at so strong a coupling it rises steeply with any error in α, and the carrier may trap itself. Another valley at Γ, 0.15 eV further from the gap, is left out."]}, "run_times": {"this_property": ["r²SCAN DFPT Γ-point phonons, permittivity and Born charges with their ground state (18 atoms, 81 k-points, further k-points of its own for the field's response): 53 s on 16 vCPUs (Intel Xeon).", "r²SCAN single point with band energies, 2 runs (18 atoms, 81 k-points): 13 s (bands at 98 k-points) and 18 s (bands at 56 k-points) on 16 vCPUs (Intel Xeon).", "r²SCAN single point with band energies, 3 runs (18 atoms, 81 k-points): from 13 s (bands at 1 k-point) to 15 s (bands at 4 k-points) on 4 vCPUs (Intel Xeon), summing to 43 s.", "Together these used 25 vCPU-minutes."]}}